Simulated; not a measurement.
{"pair": "Li–Co", "atomic_numbers": [3, 27], "series": ["Short-range repulsion between Li and another atom", "Short-range repulsion between Co and another atom"], "about": "The energy of two neutral atoms as they're pushed together, over that of the separate atoms in the same method. It sets how an ion scatters and slows in plasma etching, sputtering and implantation. Each value is that of the lowest electronic state found with the nuclei at rest. A real collision can be too fast to stay in that state, and can eject electrons, and in a solid the neighbours change the last few eV.", "method": "All-electron calculations in PySCF, spin-unrestricted, with scalar relativity (spin-free X2C), Gaussian nuclei, density fitting and no spin–orbit coupling. The basis is Dyall's uncontracted all-electron triple-zeta one, to which we added even-tempered diffuse functions, and d and f functions in its gaps. It has no counterpoise correction. Of the functionals, r²SCAN is the main one, and only ωB97M-V has a term for dispersion.", "search": "At each distance r²SCAN searched the spins and the numbers of filled σ, π, δ and φ orbitals, in the like double-zeta basis, with real orbitals and the symmetry C2v. It moved one electron at a time, tried the neighbouring distances' configurations and orbitals, and tried opposite spins on the two atoms. The other methods ranked up to twelve of its configurations within 2 eV of its lowest, in that basis. Its own lowest few and each of theirs were then run in the triple-zeta basis, where each method gives its lowest. They all start from r²SCAN's orbitals, so they can miss a state that it puts higher or lacks, as where Hartree–Fock would part the two spins further, or slide into another of the same symmetry. No solution's stability was tested, so one may be a saddle point, and too high. For each free atom, up to eight within 2 eV were run in every method. A d-block atom was also run from every high-spin filling of its s and d orbitals, and of their hybrids. Under about 100 eV, Hartree–Fock then made a like search of its own for the pair, and gives the lower of its two results. MP2 and CCSD(T) weren't run on that search's states.", "correlated_methods": "CCSD(T) is unrestricted MP2 in the triple-zeta basis, plus the difference between CCSD(T) and MP2 in the double-zeta one, without its highest empty orbitals. For the pair it's the lowest over the configurations that are lowest in r²SCAN, ωB97M-V or MP2. A run with an amplitude over 0.6 has broken down, and isn't counted, for the pair or for an atom. CCSD(T) also needs the same Hartree–Fock determinant in both bases. So under 100 eV it isn't given where a jump in the difference between their MP2 correlation energies suggests otherwise, as at about 0.2% of points. MP2 and CCSD(T) correlate all 30 electrons.", "formulas": "ZBL, Kr–C and Molière aren't calculations of this pair. They're the general screened Coulomb formulas that simulators of sputtering and implantation use, with the last two on Firsov's screening length, as in SDTrimSP's manual (Mutzke et al., report IPP 2019-02).", "numerical_checks": "A sample of 89 pairs was searched again, about twice as widely. Atoms with open d shells are the hardest to search, and there is one such atom in 39 of those pairs, and two in 14. Of the sample's 1845 distances, the second search was over 0.05 eV lower at 5 (at worst by 0.08 eV, for Mg–La at 2.2 Å, or 4% of its energy of 2.11 eV), and the first at 4 (at worst by 0.12 eV, for Br–Zr at 2 Å, or 7.1% of its energy of -1.67 eV). At 24 test geometries of 12 pairs, a much finer grid, exact integrals on the same density, and dropping fewer nearly dependent functions each moved r²SCAN's repulsion by at most 0.004 eV, and at most 0.7%.", "lab_check": "This sort of pair hasn't been checked against measurements, which we have only for pairs of noble gases. Pairs of noble gases missed our check against 26 curves of 14 pairs, which were fitted to the scattering of fast beams between 1954 and 1974, and mostly come from one review (Leonas, Sov. Phys. Usp. 15, 266 (1973)). At the middles of those curves, from 0.4 to 78 eV, r²SCAN's closest approach is off by a mean 5.4% (the mark was 5%, the signed mean is +3.7% and the worst 13%), CCSD(T)'s by 5.4% and the ZBL formula's by 9.7%. In its changes between pairs, of a mean 0.61 Å, r²SCAN is off by 21% (the mark was a third), with the right sign in 219 of the 222 over 0.1 Å.", "doubts": ["CCSD(T) puts the free Co atom's configuration that is lowest in r²SCAN 0.6 eV over another. So the two methods' curves end in unlike atoms, and r²SCAN's last few eV are less sure, as are the formulas' errors against them.", "Some of these results are doubtful; see the notes after them."], "free_atoms_in_r²SCAN": {"Li": {"spin": 1, "highest_filled_level_eV": -3.26}, "Co": {"spin": 3, "highest_filled_level_eV": -4.22}}, "energies_eV": [{"distance_Å": 0.07, "r²SCAN": 10047.2, "LDA": 10044.1, "PBE0": 10046.9, "ωB97M-V": 10048.2, "Hartree–Fock": 10052.8, "MP2": 10045.7, "CCSD(T)": 10047.1, "ZBL": 10061.2, "Kr–C": 10294.1, "Molière": 9795.8}, {"distance_Å": 0.1, "r²SCAN": 5904.1, "LDA": 5900.3, "PBE0": 5903.6, "ωB97M-V": 5904.6, "Hartree–Fock": 5909.3, "MP2": 5902.4, "CCSD(T)": 5903.7, "ZBL": 5911.9, "Kr–C": 6050.5, "Molière": 5774.7}, {"distance_Å": 0.125, "r²SCAN": 4138.8, "LDA": 4134.5, "PBE0": 4138.3, "ωB97M-V": 4139.3, "Hartree–Fock": 4144.2, "MP2": 4137.4, "CCSD(T)": 4138.7, "ZBL": 4132.8, "Kr–C": 4232.2, "Molière": 4047.4}, {"distance_Å": 0.15, "r²SCAN": 3041.3, "LDA": 3036.8, "PBE0": 3040.8, "ωB97M-V": 3041.8, "Hartree–Fock": 3046.7, "MP2": 3040.2, "CCSD(T)": 3041.3, "ZBL": 3031.7, "Kr–C": 3110.4, "Molière": 2978.9}, {"distance_Å": 0.2, "r²SCAN": 1771.7, "LDA": 1767.8, "PBE0": 1771.4, "ωB97M-V": 1772.2, "Hartree–Fock": 1776.5, "MP2": 1770.8, "CCSD(T)": 1771.7, "ZBL": 1790.3, "Kr–C": 1852.1, "Molière": 1780.1}, {"distance_Å": 0.25, "r²SCAN": 1094.1, "LDA": 1090.8, "PBE0": 1093.9, "ωB97M-V": 1094.4, "Hartree–Fock": 1098.2, "MP2": 1093.0, "CCSD(T)": 1093.7, "ZBL": 1145.7, "Kr–C": 1200.5, "Molière": 1163.0}, {"distance_Å": 0.3, "r²SCAN": 706.8, "LDA": 703.8, "PBE0": 706.6, "ωB97M-V": 707.0, "Hartree–Fock": 710.6, "MP2": 705.5, "CCSD(T)": 706.3, "ZBL": 773.2, "Kr–C": 822.3, "Molière": 808.0}, {"distance_Å": 0.35, "r²SCAN": 476.0, "LDA": 473.1, "PBE0": 475.9, "ωB97M-V": 476.3, "Hartree–Fock": 479.9, "MP2": 474.8, "CCSD(T)": 475.6, "ZBL": 542.5, "Kr–C": 585.5, "Molière": 587.0}, {"distance_Å": 0.4, "r²SCAN": 333.2, "LDA": 330.2, "PBE0": 333.0, "ωB97M-V": 333.5, "Hartree–Fock": 337.3, "MP2": 332.0, "CCSD(T)": 332.9, "ZBL": 392.2, "Kr–C": 429.1, "Molière": 441.1}, {"distance_Å": 0.45, "r²SCAN": 241.0, "LDA": 238.0, "PBE0": 241.0, "ωB97M-V": 241.4, "Hartree–Fock": 245.6, "MP2": 240.0, "CCSD(T)": 241.0, "ZBL": 290.6, "Kr–C": 321.6, "Molière": 340.0}, {"distance_Å": 0.5, "r²SCAN": 178.9, "LDA": 175.8, "PBE0": 178.9, "ωB97M-V": 179.4, "Hartree–Fock": 184.0, "MP2": 178.0, "CCSD(T)": 179.1, "ZBL": 219.7, "Kr–C": 245.5, "Molière": 267.3}, {"distance_Å": 0.6, "r²SCAN": 102.6, "LDA": 99.53, "PBE0": 102.8, "ωB97M-V": 103.2, "Hartree–Fock": 108.6, "MP2": 101.8, "CCSD(T)": 103.2, "ZBL": 131.8, "Kr–C": 149.4, "Molière": 172.4}, {"distance_Å": 0.7, "r²SCAN": 59.52, "LDA": 56.54, "PBE0": 59.74, "ωB97M-V": 60.0, "Hartree–Fock": 65.64, "MP2": 58.61, "CCSD(T)": 60.08, "ZBL": 83.14, "Kr–C": 95.2, "Molière": 115.7}, {"distance_Å": 0.8, "r²SCAN": 34.58, "LDA": 31.73, "PBE0": 34.85, "ωB97M-V": 35.02, "Hartree–Fock": 40.26, "MP2": 33.64, "CCSD(T)": 35.01, "ZBL": 54.48, "Kr–C": 62.88, "Molière": 79.77}, {"distance_Å": 0.9, "r²SCAN": 20.46, "LDA": 17.73, "PBE0": 20.8, "ωB97M-V": 20.89, "Hartree–Fock": 25.44, "MP2": 19.77, "CCSD(T)": 20.79, "ZBL": 36.75, "Kr–C": 42.74, "Molière": 56.02}, {"distance_Å": 1.0, "r²SCAN": 12.29, "LDA": 10.02, "PBE0": 12.8, "ωB97M-V": 12.94, "Hartree–Fock": 16.79, "MP2": 12.44, "CCSD(T)": 12.9, "ZBL": 25.38, "Kr–C": 29.73, "Molière": 39.89}, {"distance_Å": 1.1, "r²SCAN": 7.488, "LDA": 5.876, "PBE0": 8.011, "ωB97M-V": 8.119, "Hartree–Fock": 11.72, "MP2": 8.079, "CCSD(T)": 8.086, "ZBL": 17.87, "Kr–C": 21.08, "Molière": 28.71}, {"distance_Å": 1.2, "r²SCAN": 4.67, "LDA": 3.226, "PBE0": 5.192, "ωB97M-V": 5.271, "Hartree–Fock": 8.67, "MP2": 5.211, "CCSD(T)": 5.232, "ZBL": 12.78, "Kr–C": 15.18, "Molière": 20.85}, {"distance_Å": 1.3, "r²SCAN": 2.918, "LDA": 1.654, "PBE0": 3.419, "ωB97M-V": 3.466, "Hartree–Fock": 6.741, "MP2": 3.222, "CCSD(T)": 3.431, "ZBL": 9.271, "Kr–C": 11.08, "Molière": 15.25}, {"distance_Å": 1.4, "r²SCAN": 1.71, "LDA": 0.674, "PBE0": 2.182, "ωB97M-V": 2.206, "Hartree–Fock": 5.437, "MP2": 2.036, "CCSD(T)": 2.187, "ZBL": 6.809, "Kr–C": 8.164, "Molière": 11.22}, {"distance_Å": 1.5, "r²SCAN": 0.787, "LDA": -0.001, "PBE0": 1.247, "ωB97M-V": 1.26, "Hartree–Fock": 4.495, "MP2": 1.06, "CCSD(T)": 1.258, "ZBL": 5.058, "Kr–C": 6.07, "Molière": 8.295}, {"distance_Å": 1.6, "r²SCAN": 0.065, "LDA": -0.571, "PBE0": 0.524, "ωB97M-V": 0.531, "Hartree–Fock": 3.668, "MP2": 0.319, "CCSD(T)": 0.543, "ZBL": 3.796, "Kr–C": 4.546, "Molière": 6.162}, {"distance_Å": 1.8, "r²SCAN": -0.901, "LDA": -1.499, "PBE0": -0.449, "ωB97M-V": -0.446, "Hartree–Fock": 2.321, "MP2": -0.654, "CCSD(T)": -0.415, "ZBL": 2.2, "Kr–C": 2.594, "Molière": 3.439}, {"distance_Å": 2.0, "r²SCAN": -1.399, "LDA": -1.948, "PBE0": -0.964, "ωB97M-V": -0.966, "Hartree–Fock": 1.515, "MP2": -1.142, "CCSD(T)": -0.913, "ZBL": 1.319, "Kr–C": 1.506, "Molière": 1.943}], "closest_approach": {"about": "The turning point of a head-on collision with that energy in the centre-of-mass frame, by interpolating each method's energies.", "values": [{"energy_eV": 1, "distance_Å": {"r²SCAN": 1.475, "LDA": 1.362, "PBE0": 1.531, "ωB97M-V": 1.533, "MP2": 1.507, "CCSD(T)": 1.533, "ZBL": 2.114, "Kr–C": 2.154, "Molière": 2.237}, "formulas'_errors_in_%_of_r²SCAN's_distance": {"ZBL": 43.3, "Kr–C": 46.1, "Molière": 51.7}, "of_the_methods_but_Hartree–Fock": {"spread_in_%_of_r²SCAN's_distance": 11.6, "against_ZBL": "all stop the atoms closer together"}}, {"energy_eV": 3, "distance_Å": {"r²SCAN": 1.294, "LDA": 1.212, "PBE0": 1.33, "ωB97M-V": 1.333, "Hartree–Fock": 1.688, "MP2": 1.316, "CCSD(T)": 1.331, "ZBL": 1.685, "Kr–C": 1.747, "Molière": 1.847}, "formulas'_errors_in_%_of_r²SCAN's_distance": {"ZBL": 30.2, "Kr–C": 35.0, "Molière": 42.7}, "of_the_methods_but_Hartree–Fock": {"spread_in_%_of_r²SCAN's_distance": 9.4, "against_ZBL": "all stop the atoms closer together"}}, {"energy_eV": 10, "distance_Å": {"r²SCAN": 1.041, "LDA": 1.0, "PBE0": 1.052, "ωB97M-V": 1.055, "Hartree–Fock": 1.15, "MP2": 1.05, "CCSD(T)": 1.054, "ZBL": 1.276, "Kr–C": 1.333, "Molière": 1.438}, "formulas'_errors_in_%_of_r²SCAN's_distance": {"ZBL": 22.6, "Kr–C": 28.0, "Molière": 38.1}, "of_the_methods_but_Hartree–Fock": {"spread_in_%_of_r²SCAN's_distance": 5.2, "against_ZBL": "all stop the atoms closer together"}}, {"energy_eV": 30, "distance_Å": {"r²SCAN": 0.827, "LDA": 0.81, "PBE0": 0.829, "ωB97M-V": 0.829, "Hartree–Fock": 0.863, "MP2": 0.821, "CCSD(T)": 0.829, "ZBL": 0.954, "Kr–C": 0.997, "Molière": 1.087}, "formulas'_errors_in_%_of_r²SCAN's_distance": {"ZBL": 15.4, "Kr–C": 20.6, "Molière": 31.4}, "of_the_methods_but_Hartree–Fock": {"spread_in_%_of_r²SCAN's_distance": 2.4, "against_ZBL": "all stop the atoms closer together"}}, {"energy_eV": 100, "distance_Å": {"r²SCAN": 0.605, "LDA": 0.599, "PBE0": 0.605, "ωB97M-V": 0.606, "Hartree–Fock": 0.616, "MP2": 0.603, "CCSD(T)": 0.606, "ZBL": 0.659, "Kr–C": 0.689, "Molière": 0.739}, "formulas'_errors_in_%_of_r²SCAN's_distance": {"ZBL": 8.9, "Kr–C": 13.9, "Molière": 22.1}, "of_the_methods_but_Hartree–Fock": {"spread_in_%_of_r²SCAN's_distance": 1.1, "against_ZBL": "all stop the atoms closer together"}}, {"energy_eV": 300, "distance_Å": {"r²SCAN": 0.4157, "LDA": 0.4142, "PBE0": 0.4156, "ωB97M-V": 0.4159, "Hartree–Fock": 0.4179, "MP2": 0.4151, "CCSD(T)": 0.4156, "ZBL": 0.4445, "Kr–C": 0.4626, "Molière": 0.4755}, "formulas'_errors_in_%_of_r²SCAN's_distance": {"ZBL": 6.9, "Kr–C": 11.3, "Molière": 14.4}, "of_the_methods_but_Hartree–Fock": {"spread_in_%_of_r²SCAN's_distance": 0.4, "against_ZBL": "all stop the atoms closer together"}}, {"energy_eV": 1000, "distance_Å": {"r²SCAN": 0.2599, "LDA": 0.2596, "PBE0": 0.2599, "ωB97M-V": 0.26, "Hartree–Fock": 0.2604, "MP2": 0.2598, "CCSD(T)": 0.2599, "ZBL": 0.2667, "Kr–C": 0.2734, "Molière": 0.2699}, "formulas'_errors_in_%_of_r²SCAN's_distance": {"ZBL": 2.6, "Kr–C": 5.2, "Molière": 3.8}, "of_the_methods_but_Hartree–Fock": {"spread_in_%_of_r²SCAN's_distance": 0.1, "against_ZBL": "all stop the atoms closer together"}}, {"energy_eV": 3000, "distance_Å": {"r²SCAN": 0.1512, "LDA": 0.151, "PBE0": 0.1511, "ωB97M-V": 0.1512, "Hartree–Fock": 0.1513, "MP2": 0.1511, "CCSD(T)": 0.1512, "ZBL": 0.1509, "Kr–C": 0.1532, "Molière": 0.1494}, "formulas'_errors_in_%_of_r²SCAN's_distance": {"ZBL": -0.2, "Kr–C": 1.3, "Molière": -1.2}, "of_the_methods_but_Hartree–Fock": {"spread_in_%_of_r²SCAN's_distance": 0.1, "against_ZBL": "all stop the atoms farther apart"}}]}, "momentum_transfer_cross_section": {"about": "The classical scattering integral of 1 − cos θ over the impact area, at that energy in the centre-of-mass frame, by our own quadrature. A calculated curve counts only where it's positive, so the pair's attraction is left out. The nuclear stopping is the energy that the moving atom loses to one at rest, integrated over the impact area, and so is that area times half its loss in a head-on collision. It's for the elements' mean masses, and leaves out electronic stopping.", "values": [{"energy_eV": 100, "area_Å²": {"r²SCAN": 1.42, "LDA": 1.39, "PBE0": 1.42, "ωB97M-V": 1.43, "MP2": 1.41, "CCSD(T)": 1.43, "ZBL": 1.75, "Kr–C": 1.91, "Molière": 2.25}, "formulas'_errors_in_%_of_r²SCAN's_area": {"ZBL": 22.9, "Kr–C": 34.5, "Molière": 58.0}, "nuclear_stopping": {"Li on Co": {"energy_in_the_laboratory_eV": 112, "eV_Å²": {"r²SCAN": 30.0, "ZBL": 36.8}}, "Co on Li": {"energy_in_the_laboratory_eV": 949, "eV_Å²": {"r²SCAN": 255.0, "ZBL": 313.0}}}}, {"energy_eV": 300, "area_Å²": {"r²SCAN": 0.724, "LDA": 0.717, "PBE0": 0.724, "ωB97M-V": 0.725, "MP2": 0.721, "CCSD(T)": 0.724, "ZBL": 0.838, "Kr–C": 0.913, "Molière": 1.01}, "formulas'_errors_in_%_of_r²SCAN's_area": {"ZBL": 15.6, "Kr–C": 26.0, "Molière": 39.5}, "nuclear_stopping": {"Li on Co": {"energy_in_the_laboratory_eV": 335, "eV_Å²": {"r²SCAN": 45.8, "ZBL": 52.9}}, "Co on Li": {"energy_in_the_laboratory_eV": 2848, "eV_Å²": {"r²SCAN": 389.0, "ZBL": 450.0}}}}, {"energy_eV": 1000, "area_Å²": {"r²SCAN": 0.298, "LDA": 0.297, "PBE0": 0.298, "ωB97M-V": 0.298, "MP2": 0.298, "CCSD(T)": 0.298, "ZBL": 0.327, "Kr–C": 0.349, "Molière": 0.353}, "formulas'_errors_in_%_of_r²SCAN's_area": {"ZBL": 9.5, "Kr–C": 16.9, "Molière": 18.3}, "nuclear_stopping": {"Li on Co": {"energy_in_the_laboratory_eV": 1118, "eV_Å²": {"r²SCAN": 62.9, "ZBL": 68.8}}, "Co on Li": {"energy_in_the_laboratory_eV": 9492, "eV_Å²": {"r²SCAN": 534.0, "ZBL": 584.0}}}}, {"energy_eV": 3000, "area_Å²": {"r²SCAN": 0.115, "LDA": 0.114, "PBE0": 0.115, "ωB97M-V": 0.115, "MP2": 0.114, "CCSD(T)": 0.115, "ZBL": 0.117, "Kr–C": 0.122, "Molière": 0.118}, "formulas'_errors_in_%_of_r²SCAN's_area": {"ZBL": 2.3, "Kr–C": 6.5, "Molière": 3.0}, "nuclear_stopping": {"Li on Co": {"energy_in_the_laboratory_eV": 3353, "eV_Å²": {"r²SCAN": 72.4, "ZBL": 74.0}}, "Co on Li": {"energy_in_the_laboratory_eV": 28475, "eV_Å²": {"r²SCAN": 615.0, "ZBL": 629.0}}}}]}, "electronic_states": {"about": "In r²SCAN. The screening is the energy as a share of the bare nuclei's repulsion. The spin is the excess of electrons with one spin over those with the other, or 2S. Where S² is well over S(S + 1), the determinant mixes several spin states, and its spin needn't be the true ground state's. Other methods' spins are given where their lowest configuration's differs. A dipole is positive if the second atom's end is. The next configuration's energy is over the lowest's, and is given only where one that was run lies within 1 eV. It has to differ in its numbers of σ, π, δ or φ electrons, or of doubly filled orbitals.", "values": [{"distance_Å": 0.07, "screening": 0.603, "electrons": "14 σ, 12 π, 4 δ", "spin": 0, "S²": 0.0, "highest_filled_level_eV": -5.59, "dipole_D": 1.4, "starts_tried": 4}, {"distance_Å": 0.1, "screening": 0.506, "electrons": "14 σ, 12 π, 4 δ", "spin": 0, "S²": 0.0, "highest_filled_level_eV": -5.54, "dipole_D": 1.62, "starts_tried": 5}, {"distance_Å": 0.125, "screening": 0.444, "electrons": "14 σ, 12 π, 4 δ", "spin": 0, "S²": 0.0, "highest_filled_level_eV": -5.55, "dipole_D": 1.71, "starts_tried": 5}, {"distance_Å": 0.15, "screening": 0.391, "electrons": "14 σ, 12 π, 4 δ", "spin": 0, "S²": 0.0, "highest_filled_level_eV": -5.57, "dipole_D": 1.75, "starts_tried": 5}, {"distance_Å": 0.2, "screening": 0.304, "electrons": "14 σ, 12 π, 4 δ", "spin": 0, "S²": 0.0, "highest_filled_level_eV": -5.61, "dipole_D": 1.8, "starts_tried": 5}, {"distance_Å": 0.25, "screening": 0.235, "electrons": "14 σ, 12 π, 4 δ", "spin": 0, "S²": 0.0, "highest_filled_level_eV": -5.68, "dipole_D": 1.89, "starts_tried": 5}, {"distance_Å": 0.3, "screening": 0.182, "electrons": "14 σ, 12 π, 4 δ", "spin": 0, "S²": 0.0, "highest_filled_level_eV": -5.71, "dipole_D": 2.04, "starts_tried": 5}, {"distance_Å": 0.35, "screening": 0.143, "electrons": "14 σ, 12 π, 4 δ", "spin": 0, "S²": 0.0, "highest_filled_level_eV": -5.13, "dipole_D": 2.21, "starts_tried": 5}, {"distance_Å": 0.4, "screening": 0.114, "electrons": "14 σ, 12 π, 4 δ", "spin": 0, "S²": 0.0, "highest_filled_level_eV": -4.61, "dipole_D": 2.35, "starts_tried": 8}, {"distance_Å": 0.45, "screening": 0.093, "electrons": "14 σ, 12 π, 4 δ", "spin": 0, "S²": 0.0, "highest_filled_level_eV": -4.19, "dipole_D": 2.46, "starts_tried": 12}, {"distance_Å": 0.5, "screening": 0.0767, "electrons": "14 σ, 12 π, 4 δ", "spin": 0, "S²": 0.0, "highest_filled_level_eV": -3.88, "dipole_D": 2.53, "starts_tried": 12}, {"distance_Å": 0.6, "screening": 0.0528, "electrons": "14 σ, 12 π, 4 δ", "spin": 0, "S²": 0.0, "highest_filled_level_eV": -3.49, "dipole_D": 2.49, "starts_tried": 13}, {"distance_Å": 0.7, "screening": 0.0357, "electrons": "14 σ, 12 π, 4 δ", "spin": 0, "S²": 0.0, "highest_filled_level_eV": -3.24, "dipole_D": 2.26, "spin_in_other_methods": {"Hartree–Fock": 2}, "starts_tried": 13}, {"distance_Å": 0.8, "screening": 0.0237, "electrons": "14 σ, 12 π, 4 δ", "spin": 0, "S²": 0.0, "highest_filled_level_eV": -3.06, "dipole_D": 1.92, "spin_in_other_methods": {"Hartree–Fock": 2}, "next_configuration_eV": 0.86, "starts_tried": 13}, {"distance_Å": 0.9, "screening": 0.0158, "electrons": "14 σ, 12 π, 4 δ", "spin": 0, "S²": 0.0, "highest_filled_level_eV": -2.91, "dipole_D": 1.56, "spin_in_other_methods": {"Hartree–Fock": 2}, "next_configuration_eV": 0.23, "starts_tried": 14}, {"distance_Å": 1.0, "screening": 0.0105, "electrons": "15 σ, 12 π, 3 δ", "spin": 2, "S²": 2.04, "highest_filled_level_eV": -4.07, "dipole_D": -2.36, "spin_in_other_methods": {"LDA": 0, "MP2": 0, "CCSD(T)": 0}, "next_configuration_eV": 0.37, "starts_tried": 13}, {"distance_Å": 1.1, "screening": 0.00706, "electrons": "15 σ, 12 π, 3 δ", "spin": 2, "S²": 2.06, "highest_filled_level_eV": -4.36, "dipole_D": -2.19, "spin_in_other_methods": {"LDA": 0}, "next_configuration_eV": 0.93, "starts_tried": 16}, {"distance_Å": 1.2, "screening": 0.0048, "electrons": "15 σ, 12 π, 3 δ", "spin": 2, "S²": 2.07, "highest_filled_level_eV": -4.6, "dipole_D": -2.14, "starts_tried": 17}, {"distance_Å": 1.3, "screening": 0.00325, "electrons": "15 σ, 12 π, 3 δ", "spin": 2, "S²": 2.08, "highest_filled_level_eV": -4.72, "dipole_D": -2.24, "starts_tried": 17}, {"distance_Å": 1.4, "screening": 0.00205, "electrons": "15 σ, 12 π, 3 δ", "spin": 2, "S²": 2.07, "highest_filled_level_eV": -4.59, "dipole_D": -2.51, "next_configuration_eV": 0.86, "starts_tried": 16}, {"distance_Å": 1.5, "screening": 0.00101, "electrons": "15 σ, 12 π, 3 δ", "spin": 2, "S²": 2.05, "highest_filled_level_eV": -4.52, "dipole_D": -2.81, "next_configuration_eV": 0.56, "starts_tried": 16}, {"distance_Å": 1.6, "screening": 8.9e-05, "electrons": "15 σ, 12 π, 3 δ", "spin": 2, "S²": 2.04, "highest_filled_level_eV": -4.24, "dipole_D": -3.01, "next_configuration_eV": 0.39, "starts_tried": 23}, {"distance_Å": 1.8, "screening": -0.00139, "electrons": "15 σ, 12 π, 3 δ", "spin": 2, "S²": 2.05, "highest_filled_level_eV": -3.68, "dipole_D": -3.26, "next_configuration_eV": 0.21, "starts_tried": 25}, {"distance_Å": 2.0, "screening": -0.0024, "electrons": "15 σ, 12 π, 3 δ", "spin": 2, "S²": 2.06, "highest_filled_level_eV": -3.29, "dipole_D": -3.53, "next_configuration_eV": 0.12, "starts_tried": 25}]}, "convergence_with_the_basis": [{"distance_Å": 0.15, "r²SCAN_eV": {"double_zeta": 3048.2, "triple_zeta": 3041.3, "quadruple_zeta": 3040.3}, "triple_over_quadruple_in_%": 0.0}, {"distance_Å": 0.4, "r²SCAN_eV": {"double_zeta": 335.7, "triple_zeta": 333.2, "quadruple_zeta": 332.9}, "triple_over_quadruple_in_%": 0.1}, {"distance_Å": 0.8, "r²SCAN_eV": {"double_zeta": 34.97, "triple_zeta": 34.58, "quadruple_zeta": 34.57}, "triple_over_quadruple_in_%": 0.0}, {"distance_Å": 1.3, "r²SCAN_eV": {"double_zeta": 3.021, "triple_zeta": 2.918, "quadruple_zeta": 2.925}, "triple_over_quadruple_in_%": -0.2}], "against_VASP": {"about": "How close VASP's PAW files can come. These are other runs than those above: r²SCAN without spin and with Fermi smearing of 0.3 eV, for the pair and its atoms, so that both codes treat spin and occupations alike. The values are free energies. VASP had its PBE-made files, a cubic box of 11 Å and the stated cutoff. Its error is against PySCF with all electrons, and includes those of its frozen cores, its overlapping spheres, its cutoff and its box, and that of PySCF's basis. The box's reached 3.5% in tests with Cs, at 3 eV. VASP's error is given as a percentage only where the all-electron repulsion is over 3 eV. A null is a run that didn't converge or finish, as VASP's may not where its spheres overlap far.", "values": [{"distance_Å": 0.5, "all_electrons_eV": 177.4, "VASP_eV": {"Li and Co at 400 eV": 54.95, "Li_sv and Co_pv at 500 eV": 177.9, "Li_AE_GW and Co_sv_GW at 900 eV": 292.1}, "error_in_%": {"Li and Co at 400 eV": -69.0, "Li_sv and Co_pv at 500 eV": 0.3, "Li_AE_GW and Co_sv_GW at 900 eV": 64.7}}, {"distance_Å": 0.6, "all_electrons_eV": 101.0, "VASP_eV": {"Li and Co at 400 eV": 28.26, "Li_sv and Co_pv at 500 eV": 60.31, "Li_AE_GW and Co_sv_GW at 900 eV": 149.0}, "error_in_%": {"Li and Co at 400 eV": -72.0, "Li_sv and Co_pv at 500 eV": -40.3, "Li_AE_GW and Co_sv_GW at 900 eV": 47.4}}, {"distance_Å": 0.7, "all_electrons_eV": 57.91, "VASP_eV": {"Li and Co at 400 eV": 13.92, "Li_sv and Co_pv at 500 eV": -2.402, "Li_AE_GW and Co_sv_GW at 900 eV": 75.17}, "error_in_%": {"Li and Co at 400 eV": -76.0, "Li_sv and Co_pv at 500 eV": -104.1, "Li_AE_GW and Co_sv_GW at 900 eV": 29.8}}, {"distance_Å": 0.8, "all_electrons_eV": 32.92, "VASP_eV": {"Li and Co at 400 eV": 6.783, "Li_sv and Co_pv at 500 eV": -25.59, "Li_AE_GW and Co_sv_GW at 900 eV": 38.33}, "error_in_%": {"Li and Co at 400 eV": -79.4, "Li_sv and Co_pv at 500 eV": -177.7, "Li_AE_GW and Co_sv_GW at 900 eV": 16.4}}, {"distance_Å": 0.9, "all_electrons_eV": 18.72, "VASP_eV": {"Li and Co at 400 eV": 3.719, "Li_sv and Co_pv at 500 eV": -20.21, "Li_AE_GW and Co_sv_GW at 900 eV": 20.26}, "error_in_%": {"Li and Co at 400 eV": -80.1, "Li_sv and Co_pv at 500 eV": -207.9, "Li_AE_GW and Co_sv_GW at 900 eV": 8.2}}, {"distance_Å": 1.0, "all_electrons_eV": 10.81, "VASP_eV": {"Li and Co at 400 eV": 2.655, "Li_sv and Co_pv at 500 eV": -6.301, "Li_AE_GW and Co_sv_GW at 900 eV": 11.28}, "error_in_%": {"Li and Co at 400 eV": -75.4, "Li_sv and Co_pv at 500 eV": -158.3, "Li_AE_GW and Co_sv_GW at 900 eV": 4.4}}, {"distance_Å": 1.1, "all_electrons_eV": 6.399, "VASP_eV": {"Li and Co at 400 eV": 2.281, "Li_sv and Co_pv at 500 eV": 2.14, "Li_AE_GW and Co_sv_GW at 900 eV": 6.654}, "error_in_%": {"Li and Co at 400 eV": -64.4, "Li_sv and Co_pv at 500 eV": -66.6, "Li_AE_GW and Co_sv_GW at 900 eV": 4.0}}, {"distance_Å": 1.2, "all_electrons_eV": 3.886, "VASP_eV": {"Li and Co at 400 eV": 1.974, "Li_sv and Co_pv at 500 eV": 3.345, "Li_AE_GW and Co_sv_GW at 900 eV": 4.096}, "error_in_%": {"Li and Co at 400 eV": -49.2, "Li_sv and Co_pv at 500 eV": -13.9, "Li_AE_GW and Co_sv_GW at 900 eV": 5.4}}, {"distance_Å": 1.3, "all_electrons_eV": 2.357, "VASP_eV": {"Li and Co at 400 eV": 1.549, "Li_sv and Co_pv at 500 eV": 2.591, "Li_AE_GW and Co_sv_GW at 900 eV": 2.51}}, {"distance_Å": 1.4, "all_electrons_eV": 1.316, "VASP_eV": {"Li and Co at 400 eV": 1.007, "Li_sv and Co_pv at 500 eV": 1.645, "Li_AE_GW and Co_sv_GW at 900 eV": 1.413}}, {"distance_Å": 1.5, "all_electrons_eV": 0.51, "VASP_eV": {"Li and Co at 400 eV": 0.402, "Li_sv and Co_pv at 500 eV": 0.74, "Li_AE_GW and Co_sv_GW at 900 eV": 0.573}}, {"distance_Å": 1.6, "all_electrons_eV": -0.157, "VASP_eV": {"Li and Co at 400 eV": -0.186, "Li_sv and Co_pv at 500 eV": -0.028, "Li_AE_GW and Co_sv_GW at 900 eV": -0.113}}]}, "notes_on_the_results": {"doubts": ["At 1.2 Å a coupled-cluster amplitude is over 0.25, so one determinant describes the pair poorly, and MP2 and CCSD(T) are less sure there."]}, "run_times": ["a free atom's levels in PySCF, in r²SCAN and then Hartree–Fock, to choose its frozen core, 2 runs (1 atoms): 3 to 7 s each on 16 vCPUs (AMD EPYC).", "all-electron runs of a free atom in PySCF: a search of its configurations in r²SCAN, and then LDA, PBE0, ωB97M-V, Hartree–Fock, MP2 and CCSD(T), 2 runs (1 atoms): 7 to 323 s each on 16 vCPUs (AMD EPYC).", "all-electron runs of the pair at each distance in PySCF: a search of its configurations in r²SCAN, and then LDA, PBE0, ωB97M-V, Hartree–Fock, MP2 and CCSD(T) (2 atoms): 2,935 s on 16 vCPUs (AMD EPYC).", "a search of the pair's configurations, in all-electron Hartree–Fock in PySCF (2 atoms): 231 s on 16 vCPUs (Intel Xeon).", "all-electron runs of a free atom in PySCF, from each high-spin filling of its s and d orbitals: r²SCAN, LDA, PBE0, ωB97M-V, Hartree–Fock, MP2 and CCSD(T) (1 atoms): 231 s on 16 vCPUs (AMD EPYC).", "all-electron r²SCAN single points without spin in PySCF, of the pair and its atoms (2 atoms): 52 s on 16 vCPUs (AMD EPYC)."]}